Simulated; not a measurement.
{"formula": "PbSiO3", "space_group": "P2/c", "property": "relaxed structure and ground state", "method": {"name": "PBE+D3", "program": "dft", "in_general": "The crystal is relaxed with density functional theory in a plane-wave PAW code, using PBE+D3, with spin. That is PBE, a GGA functional, with the D3(BJ) correction for dispersion forces. DFT starts from a learned potential's guess (PET-MAD or PET-OMat) where that lies near the starting structure, and from the starting structure too where the guess goes far. A few collinear magnetic orders are tried wherever a moment survives, and the relaxation keeps the starting symmetry unless such an order lowers it. All this is at 0 K, for perfectly ordered crystals, without zero-point energy, spin–orbit coupling or a Hubbard U.", "caveats": ["Spin–orbit coupling, which is left out, may narrow this gap. In our tests on 186 insulators with lead, pooled over methods from PBE and r²SCAN to hybrids and G₀W₀, it took 0.3 eV off the gap in the median, and up to 1.4."]}, "structure": {"cell": {"a": 11.231, "b": 7.069, "c": 13.033, "beta": 119.41}, "sites": [["Pb", "4g", 0.1284, 0.4373, 0.1743], ["Pb", "4g", 0.1963, 0.1946, 0.9023], ["Pb", "4g", 0.4392, 0.1171, 0.3488], ["Si", "4g", 0.138, 0.093, 0.6097], ["Si", "4g", 0.2487, 0.3202, 0.4639], ["Si", "4g", 0.4643, 0.373, 0.8465], ["O", "2a", 0, 0, 0], ["O", "2f", 0.5, 0.7303, 0.25], ["O", "4g", 0.0966, 0.2107, 0.6962], ["O", "4g", 0.1381, 0.4541, 0.3575], ["O", "4g", 0.1829, 0.2662, 0.5492], ["O", "4g", 0.2467, 0.0767, 0.1675], ["O", "4g", 0.283, 0.1293, 0.4147], ["O", "4g", 0.364, 0.4467, 0.2892], ["O", "4g", 0.3865, 0.4486, 0.5448], ["O", "4g", 0.4021, 0.2092, 0.8947]], "relaxed_in": "PBE+D3", "starting_structure": "a measured one from the Crystallography Open Database", "before_relaxation": {"space_group": "P2/c", "cell": {"a": 11.23, "b": 7.08, "c": 12.951, "beta": 119.57}, "sites": [["Pb", "4g", 0.1292, 0.4333, 0.1739], ["Pb", "4g", 0.199, 0.1959, 0.9001], ["Pb", "4g", 0.4373, 0.1143, 0.3469], ["Si", "4g", 0.1378, 0.093, 0.6086], ["Si", "4g", 0.2494, 0.3176, 0.4616], ["Si", "4g", 0.4641, 0.3746, 0.8461], ["O", "2a", 0, 0, 0], ["O", "2f", 0.5, 0.7249, 0.25], ["O", "4g", 0.1005, 0.2065, 0.6964], ["O", "4g", 0.1399, 0.4503, 0.3538], ["O", "4g", 0.1842, 0.2542, 0.5424], ["O", "4g", 0.2501, 0.0735, 0.171], ["O", "4g", 0.289, 0.1272, 0.4159], ["O", "4g", 0.3626, 0.4442, 0.2868], ["O", "4g", 0.3838, 0.4403, 0.5419], ["O", "4g", 0.3999, 0.2125, 0.8929]]}}, "values": {"volume_Å3_per_atom": 15.02, "density_g_per_cm3": 6.26, "formation_energy_eV_per_atom": -2.203, "band_gap_eV": 3.15, "least_direct_gap_eV": 3.17, "magnetic_order": "none"}, "measured": ["Measured at an unlisted temperature: a = 11.230 Å, b = 7.080 Å, c = 12.951 Å and β = 119.57° (Boucher and Peacor, Zeitschrift für Kristallographie 126, 98, 1968; COD 9008141). The relaxed volume is 0.6% larger. In the measured cell, the relaxed fractional coordinates put every atom within 0.13 Å of its measured place."], "notes_on_the_results": {"notes": ["Relaxed PbSiO₃: space group P2/c, 60 atoms in the primitive cell, 15.02 Å³ per atom, 6.26 g/cm³", "Neighbours: Pb1 has 6 O at 2.31 to 2.90 Å. Pb2 and Pb3 have 5 O (4 at 2.30 to 2.56 and 1 at 2.89 to 2.99 Å) [more O from 3.23 Å]. Si1, Si2 and Si3 have 4 O at 1.61 to 1.67 Å [SiO₄ tetrahedron, angles 102 to 117°]. O1 has 2 Si at 1.64 Å (180° apart). O2 and O9 have 2 Si at 1.65 to 1.67 Å (127 to 128° apart). O3 and O10 have 1 Si at 1.63 to 1.64 Å and 3 Pb (2 at 2.35 to 2.55 and 1 at 2.89 to 2.99 Å). O4 has 1 Si at 1.63 Å and 3 Pb (1 at 2.34, 1 at 2.56 and 1 at 2.81 Å). O5 has 2 Si at 1.65 and 1.66 Å (146° apart) and 1 Pb at 2.90 Å. O6 has 1 Si at 1.61 Å and 2 Pb at 2.31 and 2.90 Å. O7 and O8 have 1 Si at 1.62 Å and 2 Pb at 2.30 to 2.47 Å. The shortest Si–Si distance is 2.97 Å, Pb–Si 3.43 Å and Pb–Pb 3.46 Å.", "Formation energy: −2.203 eV per atom, from fcc Pb (space group Fm-3m), Si (space group Fd-3m) and O₂ molecules.", "Magnetism: no moments survive from a start with parallel spins.", "Band gap (PBE+D3): 3.15 eV, indirect, from a point near k = (0.03, 0.5, −0.44) to the zone-boundary point k = (0.5, 0.5, 0). The least direct gap is 3.17 eV, at the zone-boundary point k = (0.5, 0.5, 0). Spin–orbit coupling, which is left out, may narrow this gap. In our tests on 186 insulators with lead, pooled over methods from PBE and r²SCAN to hybrids and G₀W₀, it took 0.3 eV off the gap in the median, and up to 1.4. Here k is in the reciprocal axes of the conventional cell."]}, "run_times": {"this_calculation": ["The learned potential PET-MAD, first guess at the structure, which DFT may not use (60 atoms): 14 s on 4 vCPUs (Intel Xeon).", "PBE+D3 single point, 2 runs (60 atoms): 17 s (48 k-points) and 35 s (12 k-points, spin-polarised) on 16 vCPUs.", "PBE+D3 relaxation (60 atoms, 12 k-points, 7 steps): 17 s on 16 vCPUs (AMD EPYC).", "PBE+D3 single point with band energies, 3 runs (60 atoms, 12 k-points): from 28 s (bands at 33 k-points) to 86 s (bands at 60 k-points) on 16 vCPUs (Intel Xeon), summing to 2.9 min.", "s-dftd3, D3 dispersion energies at several volumes (60 atoms): 1 s on 4 vCPUs (AMD EPYC).", "Together these used 65 vCPU-minutes."]}}